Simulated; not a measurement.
{"formula": "BaSbS2F", "space_group": "P4/nmm", "property": "refractive index and optical absorption", "method": {"name": "r²SCAN by independent particles, moved to HSE06's gap, without excitons, local fields, phonons or spin–orbit coupling", "program": "dft", "known_error": "In our tests on 54 crystals with direct gaps over 1.2 eV, it missed the refractive index measured below the gap by 3% on average, while Abbe numbers were about a quarter too high, and absorption near the edge was often only half the measured."}, "notes": ["Local fields would lower the index and the absorption most for light polarised perpendicular to its layers. In our tests on four layered semiconductors, that index less the one within the layers was 0.2 to 0.6 too high, so a large birefringence may be half the real one, and a small one many times too small or of the wrong sign. If p, d or f levels of Sb form a band edge, spin–orbit coupling mixes them, which can shrink the spread between polarisations.", "Coordinates of k are in the reciprocal axes of the conventional cell."], "caution": "Some of these results are doubtful; see the notes after them.", "values": {"refractive_index_at_long_wavelengths": 3.83, "electronic_permittivity": 15.6, "refractive_index_at_589_nm": 2.29, "refractive_index_at_589_nm_by_polarisation": {"across c": 2.05, "along c": 2.77}, "birefringence_at_long_wavelengths": 2.055, "birefringence_at_589_nm": 0.721, "abbe_number": null, "onset_of_direct_absorption_at_1_per_μm_eV": 0.7, "onset_above_band_gap_eV": 0.0, "onset_of_direct_absorption_at_10_per_μm_eV": 1.11, "direct_absorption_at_589_nm_per_μm": 48, "efficiency_of_an_ideal_solar_cell_0.5_μm_thick_by_direct_absorption_percent": 23.5}, "structure": {"origin_choice": 2, "cell": {"a": 4.101, "c": 14.302}, "sites": [["Ba", "2c", 0.25, 0.25, 0.1139], ["Sb", "2c", 0.25, 0.25, 0.6275], ["S", "2c", 0.25, 0.25, 0.3847], ["S", "2c", 0.25, 0.25, 0.7934], ["F", "2a", 0.75, 0.25, 0]], "relaxed_in": "r²SCAN", "starting_structure": "a calculated one from the Open Quantum Materials Database"}, "ground_state": {"method": "r²SCAN", "program": "dft", "energy_above_hull_meV_per_atom": 96, "magnetic_order": "none"}, "notes_on_the_results": {"notes": ["Every transition is moved up by 0.22 eV, which makes the least direct gap 0.70 eV, as in HSE06. That is also its band gap.", "The transition across r²SCAN's least direct gap, at a point near k = (0.48, 0, 0), is allowed: its Kane energy 2|p|²/m is 1.90 eV, as a mean over polarisations (2.9 across c and 0.00 along c).", "Some polarisation reaches 1 per μm at 0.70 eV, and at 2.00 eV all of them do, a spread of 1.30 eV. By axis, it is first reached at 0.70 eV across c and 2.00 eV along c.", "Up to 8 eV, the mean ε₂, smoothed by 0.1 eV, has peaks of 20 at 1.7 eV, 12 at 2.6 eV, 5.4 at 4.9 eV and 7.2 at 7.1 eV.", "Light of 589 nm lies above the direct gap, so the index there is the real part of a complex one, which we haven't tested and which can change fast with the wavelength. The mean index doesn't rise from 656 nm to 486, where it is 3.56 and 3.28, so it has no Abbe number.", "The mean indices, the absorption, its onsets and the efficiency are from n and k averaged over the three principal polarisations, whose permittivities are the eigenvalues of the complex tensor. The electronic permittivity is the mean of those eigenvalues in the static limit, and so needn't be the mean index squared. At 589 nm the three polarisations have indices of 2.05, 2.05 and 2.77, and coefficients 4πk/λ of 71, 71 and 2.2 per μm. Where the polarisations differ much, a real film or powder can be far from their mean, depending on its grains' size and orientation. Strong transitions at lower photon energies push at least one polarisation's ε₁ near or below zero there. Local fields and those transitions' lifetimes would move and weaken that resonance, so the values at this wavelength are only rough.", "Sunlight (AM1.5G) offers 60.8 mA/cm² above the band gap of 0.70 eV, of which a film 500 nm thick on a mirror, with no reflection at its front, absorbs 60.6. With only the radiative loss of a perfect absorber with that gap, a film's efficiency would be 23.5%.", "Spin–orbit coupling, which is left out, narrows the least direct gap by 0.10 eV, and may move the onsets by as much.", "The onsets share the error of HSE06's gap. In our tests on 27 semiconductors to which it gave under 1 eV, HSE06 missed the measured gap by 0.2 eV on average.", "The remaining notes are on the crystal's structure and ground state.", "The crystal lies 96 meV per atom above another structure of this formula, one built by analogy with a form of BaSbSe₂F, in space group P-1.", "In r²SCAN, a gap as narrow as this crystal's is often half the real one, or less."]}, "run_times": {"this_property": ["HSE06 single point with band energies (10 atoms, 98 k-points, bands at 3 k-points): 20 s on 16 vCPUs (AMD EPYC).", "r²SCAN single point with independent-particle optics (10 atoms, 144 k-points, 99 bands, k·p interpolation between the k-points): 52 s on 4 vCPUs (AMD EPYC).", "r²SCAN single point with independent-particle optics (10 atoms, 144 k-points, 1 k-point for the optics, 23 empty bands): 16 s on 4 vCPUs (AMD EPYC).", "Together these used 9.9 vCPU-minutes."]}}